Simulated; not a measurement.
{"formula": "C3H8NO6PZn", "space_group": "P2_1/c", "property": "electric field gradients and quadrupole couplings", "method": {"name": "r²SCAN+rVV10", "program": "dft", "known_error": "In our tests on 74 crystals, 83 quadrupole couplings of various elements lay typically 10% from the measured ones, and within 25% four times in five, though small ones can be far off."}, "notes": ["The gradients are for atoms at rest. Vzz is the tensor's principal value of largest size. A coupling is the size of eQVzz/h, for the isotope's tabulated quadrupole moment Q (Stone, IAEA, INDC(NDS)-0833, 2021). A site's number counts its element's sites in the structure's order.", "Our tests had no ²H, and no ¹⁴N in a molecule. Where water or a CH₃, NH₃ or NH₄ group turns, a measured coupling is an average, and can be far smaller.", "The remaining notes are on the crystal's structure and ground state.", "The gap in r²SCAN+rVV10 is typically 20 to 30% too narrow, by our tests."], "caution": "Some of these results are doubtful; see the notes after them.", "structure": {"cell": {"a": 9.252, "b": 5.082, "c": 15.151, "beta": 93.9}, "sites": [["N", "4e", 0.2058, 0.1831, 0.318], ["H", "4e", 0.0664, 0.2017, 0.0173], ["H", "4e", 0.0901, 0.0006, 0.8659], ["H", "4e", 0.1609, 0.0158, 0.4831], ["H", "4e", 0.1787, 0.2495, 0.2544], ["H", "4e", 0.207, -0.0188, 0.3174], ["H", "4e", 0.2481, 0.1743, 0.9929], ["H", "4e", 0.3091, 0.2439, 0.3375], ["H", "4e", 0.4627, 0.7336, 0.5101], ["Zn", "4e", 0.3441, 0.6578, 0.1682], ["C", "4e", 0.047, 0.6608, 0.1488], ["C", "4e", 0.0985, 0.2121, 0.8777], ["C", "4e", 0.1463, 0.2272, 0.4734], ["P", "4e", 0.4742, 0.659, 0.3667], ["O", "4e", 0.0488, 0.0574, 0.6854], ["O", "4e", 0.1569, 0.7074, 0.6275], ["O", "4e", 0.3515, 0.7057, 0.2963], ["O", "4e", 0.384, 0.2112, 0.6529], ["O", "4e", 0.4115, 0.7224, 0.9526], ["O", "4e", 0.5014, 0.6398, 0.6173]], "relaxed_in": "r²SCAN+rVV10", "starting_structure": "a measured one from the Crystallography Open Database"}, "values": {"sites": {"N": {"Vzz_1e21_V_per_m2": 2.04, "asymmetry": 0.37, "Vzz_axis": "towards a neighbouring C", "isotope": "14N", "quadrupole_coupling_size_MHz": 1.01, "highest_NQR_line_MHz": 0.851}, "H1": {"Vzz_1e21_V_per_m2": 2.84, "asymmetry": 0.03, "isotope": "2H", "quadrupole_coupling_size_MHz": 0.196, "highest_NQR_line_MHz": 0.149}, "H2": {"Vzz_1e21_V_per_m2": 2.63, "asymmetry": 0.06, "isotope": "2H", "quadrupole_coupling_size_MHz": 0.182, "highest_NQR_line_MHz": 0.139}, "H3": {"Vzz_1e21_V_per_m2": 2.75, "asymmetry": 0.04, "isotope": "2H", "quadrupole_coupling_size_MHz": 0.19, "highest_NQR_line_MHz": 0.144}, "H4": {"Vzz_1e21_V_per_m2": 2.64, "asymmetry": 0.01, "isotope": "2H", "quadrupole_coupling_size_MHz": 0.183, "highest_NQR_line_MHz": 0.138}, "H5": {"Vzz_1e21_V_per_m2": 3.02, "asymmetry": 0.04, "isotope": "2H", "quadrupole_coupling_size_MHz": 0.209, "highest_NQR_line_MHz": 0.159}, "H6": {"Vzz_1e21_V_per_m2": 2.83, "asymmetry": 0.03, "isotope": "2H", "quadrupole_coupling_size_MHz": 0.196, "highest_NQR_line_MHz": 0.148}, "H7": {"Vzz_1e21_V_per_m2": 2.85, "asymmetry": 0.04, "isotope": "2H", "quadrupole_coupling_size_MHz": 0.197, "highest_NQR_line_MHz": 0.15}, "H8": {"Vzz_1e21_V_per_m2": 3.12, "asymmetry": 0.12, "isotope": "2H", "quadrupole_coupling_size_MHz": 0.216, "highest_NQR_line_MHz": 0.168}, "Zn": {"Vzz_1e21_V_per_m2": -3.48, "asymmetry": 0.17, "isotope": "67Zn", "quadrupole_coupling_size_MHz": 10.3, "highest_NQR_line_MHz": 3.06}, "C1": {"Vzz_1e21_V_per_m2": 3.84, "asymmetry": 0.39}, "C2": {"Vzz_1e21_V_per_m2": 3.59, "asymmetry": 0.2}, "C3": {"Vzz_1e21_V_per_m2": 1.29, "asymmetry": 0.12}, "P": {"Vzz_1e21_V_per_m2": 2.79, "asymmetry": 0.56}, "O1": {"Vzz_1e21_V_per_m2": -12.8, "asymmetry": 0.37, "isotope": "17O", "quadrupole_coupling_size_MHz": 7.91, "highest_NQR_line_MHz": 2.31}, "O2": {"Vzz_1e21_V_per_m2": 10.7, "asymmetry": 0.8, "isotope": "17O", "quadrupole_coupling_size_MHz": 6.64, "highest_NQR_line_MHz": 1.81}, "O3": {"Vzz_1e21_V_per_m2": 9.14, "asymmetry": 0.37, "isotope": "17O", "quadrupole_coupling_size_MHz": 5.66, "highest_NQR_line_MHz": 1.66}, "O4": {"Vzz_1e21_V_per_m2": 9.04, "asymmetry": 0.35, "isotope": "17O", "quadrupole_coupling_size_MHz": 5.6, "highest_NQR_line_MHz": 1.64}, "O5": {"Vzz_1e21_V_per_m2": 12.3, "asymmetry": 0.8, "isotope": "17O", "quadrupole_coupling_size_MHz": 7.63, "highest_NQR_line_MHz": 2.09}, "O6": {"Vzz_1e21_V_per_m2": 8.69, "asymmetry": 0.34, "isotope": "17O", "quadrupole_coupling_size_MHz": 5.38, "highest_NQR_line_MHz": 1.58}}}, "ground_state": {"method": "r²SCAN+rVV10", "program": "dft", "energy_above_hull_meV_per_atom": 78, "magnetic_order": "none"}, "notes_on_the_results": {"notes": ["By Löwdin's projections, N's p orbital along the axis of Vzz holds 1.27 electrons, and the two across it 1.41 each on average. These counts move charge from anions to cations, so they compare only between sites with like neighbours, and to about 0.03 electron. In our tests an imbalance of under 0.2 electron followed the gradient poorly.", "Where the asymmetry is near 1, Vzz's sign and axis say little."]}, "run_times": {"this_property": ["r²SCAN+rVV10 single point with electric field gradients (80 atoms, 60 k-points): 45 s on 16 vCPUs (AMD EPYC).", "r²SCAN+rVV10 single point (80 atoms, 60 k-points): 60 s on 16 vCPUs (AMD EPYC).", "Together these used 28 vCPU-minutes."]}}